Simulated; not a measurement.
{"formula": "CuHPO3·2H2O", "space_group": "P2_12_12_1", "property": "orbital make-up of the electronic states", "method": {"name": "r²SCAN, with Löwdin's projections of the states", "program": "our DFT code", "known_error": "In our tests on 61 crystals, our DFT code and VASP agreed within 0.05 eV on a centre and 1 point on a share nine times in ten, but another choice of orbitals often changes a share by 10 to 60% of itself, and typically moves a centre by 0.1 eV, or by 0.3 for an early metal's d and 0.7 for a metal's p."}, "notes": ["Our DFT code projects the states on free atoms' orbitals, made orthogonal by Löwdin's method, and our own script averages over energy, so counts and shares are approximate.", "A shell's centre is the mean energy of the middle 80% of its filled states, over all its element's atoms, and its marks are the means around their 10% and 90% points. Its count includes its share of the bonds, so a formally empty shell has one too.", "What a shell has below the lowest energy that is counted, as in the 2s bands of N, O and F, is left out, so its count can be short.", "Energies are from the valence-band top, and states are counted down to −12 eV. A shell may have gaps between its marks, so its centre is a mean and needn't be a level. Weight in a distant band can pull a mark far out, and the centre too.", "The shares of the highest filled and the lowest empty state are means over any states that are degenerate with them. Those within 0.3 eV can differ, since a flatter band nearby can outweigh that state.", "The rest of the states lies in shells that aren't named, such as most elements' outer s, or in no orbital, as between the atoms. Most metals' empty p shells aren't projected on, so their neighbours' counts and shares take in part of that weight.", "The remaining notes are on the crystal's structure and ground state.", "r²SCAN binds monovalent Cu in oxides too weakly against divalent Cu and the metal, by about 0.1 eV for each Cu atom in our test against measurement. So it makes Cu₂O unstable against CuO and Cu, though the real one is stable.", "r²SCAN can choose the wrong magnetic order, or give one to a crystal that really has none."], "caution": "The crystal's structure or ground state is in some doubt; see the notes after the results.", "values": {"filled_shells": {"Cu 3d": {"electrons_per_atom": 9.2, "centre_eV": -1.82, "lower_mark_eV": -4.4, "upper_mark_eV": -0.5}, "H 1s": {"electrons_per_atom": 0.5, "centre_eV": -6.45, "lower_mark_eV": -9.0, "upper_mark_eV": -2.0}, "P 3p": {"electrons_per_atom": 1.5, "centre_eV": -5.97, "lower_mark_eV": -7.8, "upper_mark_eV": -2.9}, "O 2p": {"electrons_per_atom": 5.1, "centre_eV": -4.0, "lower_mark_eV": -7.8, "upper_mark_eV": -1.2}}, "shares_within_0.3_eV_of_the_valence_band_top_percent": {"Cu 3d": 67, "O 2p": 29, "the rest": 4}, "shares_within_0.3_eV_of_the_conduction_band_bottom_percent": {"Cu 3d": 68, "O 2p": 25, "P 3p": 1, "the rest": 6}, "shares_of_the_highest_filled_state_percent": {"Cu 3d": 68, "O 2p": 29, "the rest": 3}, "shares_of_the_lowest_empty_state_percent": {"Cu 3d": 69, "O 2p": 22, "P 3p": 2, "the rest": 7}}, "structure": {"cell": {"a": 6.651, "b": 7.34, "c": 8.958}, "sites": [["Cu", "4a", 0.2306, 0.031, 0.4041], ["H", "4a", 0.0167, 0.4422, 0.3422], ["H", "4a", 0.062, 0.6449, 0.3245], ["H", "4a", 0.139, 0.692, 0.6133], ["H", "4a", 0.1208, 0.3128, 0.5591], ["H", "4a", 0.1862, 0.6321, 0.9635], ["P", "4a", 0.0111, 0.3175, 0.8523], ["O", "4a", 0.0012, 0.9722, 0.5327], ["O", "4a", 0.023, 0.8863, 0.8079], ["O", "4a", 0.0471, 0.056, 0.1862], ["O", "4a", 0.193, 0.2888, 0.4635], ["O", "4a", 0.2165, 0.2233, 0.8578]], "relaxed_in": "r²SCAN", "starting_structure": "a measured one from the Crystallography Open Database"}, "ground_state": {"method": "r²SCAN", "program": "our DFT code", "energy_above_hull_meV_per_atom": 114, "magnetic_order": "antiferromagnetic"}, "notes_on_the_results": {"notes": ["The remaining notes are on the crystal's structure and ground state.", "Without a U, the gap in r²SCAN of a compound with moments on an open d shell can be several times too narrow."]}, "run_times": {"this_property": ["Our DFT code, r²SCAN single point with density of states (48 atoms, 48 k-points, 504-point k-mesh for the density of states, spin-polarised): 5.1 min on 16 vCPUs (AMD EPYC)."]}}